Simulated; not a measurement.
{"formula": "MgHf3P4", "space_group": "P2/c", "property": "electric field gradients and quadrupole couplings", "method": {"name": "r²SCAN", "program": "dft", "known_error": "In our tests on 74 crystals, 83 quadrupole couplings of various elements lay typically 10% from the measured ones, and within 25% four times in five, though small ones can be far off."}, "notes": ["The gradients are for atoms at rest. Vzz is the tensor's principal value of largest size. A coupling is the size of eQVzz/h, for the isotope's tabulated quadrupole moment Q (Stone, IAEA, INDC(NDS)-0833, 2021). A site's number counts its element's sites in the structure's order.", "Spin–orbit coupling is left out, which can move the gradients at and beside Hf. In our tests it moved some heavy elements' by next to nothing, and Bi's in Bi₂Se₃ by over half."], "structure": {"cell": {"a": 6.445, "b": 7.434, "c": 6.412, "beta": 109.47}, "sites": [["Mg", "2e", 0, 0.1162, 0.25], ["Hf", "2e", 0, 0.6213, 0.25], ["Hf", "2f", 0.5, 0.3788, 0.25], ["Hf", "2f", 0.5, 0.8729, 0.25], ["P", "4g", 0.2491, 0.372, 0.4981], ["P", "4g", 0.2516, 0.1276, 0.0023]], "relaxed_in": "r²SCAN", "starting_structure": "a calculated one from the Alexandria database"}, "values": {"sites": {"Mg": {"Vzz_1e21_V_per_m2": -0.19, "asymmetry": 0.1, "Vzz_axis": "at 79° to its shortest bond (to P)", "isotope": "25Mg", "quadrupole_coupling_size_MHz": 0.908, "highest_NQR_line_MHz": 0.272}, "Hf1": {"Vzz_1e21_V_per_m2": 2.77, "asymmetry": 0.69, "isotope": "177Hf", "quadrupole_coupling_size_MHz": 226, "highest_NQR_line_MHz": 46.0}, "Hf2": {"Vzz_1e21_V_per_m2": 4.53, "asymmetry": 0.06, "isotope": "177Hf", "quadrupole_coupling_size_MHz": 369, "highest_NQR_line_MHz": 79.1}, "Hf3": {"Vzz_1e21_V_per_m2": -4.83, "asymmetry": 0.79, "isotope": "177Hf", "quadrupole_coupling_size_MHz": 394, "highest_NQR_line_MHz": 78.8}, "P1": {"Vzz_1e21_V_per_m2": -0.43, "asymmetry": 0.33}, "P2": {"Vzz_1e21_V_per_m2": -0.27, "asymmetry": 0.32}}}, "ground_state": {"method": "r²SCAN", "program": "dft", "energy_above_hull_meV_per_atom": 25, "magnetic_order": "none"}, "notes_on_the_results": {"notes": ["At Hf1, Hf2, Hf3, P1 and P2, a coarser mesh of k-points may change the gradient by up to a quarter, or by 0.04 × 10²¹ V/m² where it is small."]}, "run_times": {"this_property": ["r²SCAN single point with electric field gradients, 2 runs (16 atoms): 16 s (300 k-points) and 28 s (672 k-points) on 16 vCPUs (AMD EPYC)."]}}